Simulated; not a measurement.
{"formula": "K2TlCeBr6", "space_group": "P2_1/c", "property": "Bader charges", "method": {"name": "r²SCAN+U (U = 1 eV on Ce), with Bader's analysis of the density", "program": "our DFT code", "known_error": "In our tests on over 100 crystals, our DFT code's and VASP's mean charges of an element differed by 0.01 e in the median, and by about 0.3 e at most, in perchlorates, where our DFT code's match a calculation with all the electrons."}, "notes": ["A Bader charge is not an oxidation state: in a salt it's usually smaller, and in an alloy it also counts how the atoms share the space.", "Our own script averages the atoms' charges, and gives any maximum of the density on a bond between two like atoms of a non-metal or metalloid to those atoms.", "The values leave out spin–orbit coupling.", "The remaining notes are on the crystal's structure and ground state.", "In our tests on UO₂, CeO₂ and CeF₃, the gap in r²SCAN+U was about 1 to 3 eV too narrow (against the measured gaps in Chen and Kaltsoyannis, J. Phys. Chem. C 126, 11426, 2022; Lukens et al., Chemical Science, 2023; and Itoh et al., Journal of Luminescence, 2009).", "r²SCAN+U can choose the wrong magnetic order, or give one to a crystal that really has none."], "caution": "The crystal's structure or ground state is in some doubt; see the notes after the results.", "values": {"mean_charges_e": {"K": 0.87, "Tl": 0.7, "Ce": 1.99, "Br": -0.74}, "mean_basin_volumes_Å3": {"K": 23.4, "Tl": 33.3, "Ce": 21.0, "Br": 45.1}}, "structure": {"cell": {"a": 7.81, "b": 8.558, "c": 13.391, "beta": 122.42}, "sites": [["K", "4e", 0.2027, 0.0899, 0.7401], ["Tl", "2a", 0, 0, 0], ["Ce", "2d", 0.5, 0, 0.5], ["Br", "4e", 0.1354, 0.1723, 0.4401], ["Br", "4e", 0.2575, 0.7127, 0.4175], ["Br", "4e", 0.4125, 0.0655, 0.263]], "relaxed_in": "r²SCAN+U (U = 1 eV on Ce)", "starting_structure": "a calculated one from the Alexandria database"}, "ground_state": {"method": "r²SCAN+U", "program": "our DFT code", "energy_above_hull_meV_per_atom": 26, "magnetic_order": "ferromagnetic", "kind_of_order_is_decided_in_this_method": false}, "notes_on_the_results": {"notes": ["The remaining notes are on the crystal's structure and ground state.", "The magnetic order is undecided, since the lowest states are too close to rank with confidence. The spins lie 7.8 Å or more apart and hardly couple, so they would be paramagnetic at all but the lowest temperatures."]}, "run_times": {"this_property": ["Our DFT code, r²SCAN+U single point with Bader charges (20 atoms, 60 k-points, spin-polarised): 89 s on 16 vCPUs (Intel Xeon)."]}}